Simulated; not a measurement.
{"stack_from_the_bottom_up": "Mo(110) | about 7 Å of melt-quenched MoO3 | Mo(110)", "subject": "The electrical resistance and the adhesion of a thin melt-quenched film between two conductors, as at the floor of a via in a chip's wiring.", "series": ["Films of melt-quenched MoO3 between two crystals of Mo(110) (what changes is the film's thickness)"], "method": {"structure": "Plane-wave PAW r²SCAN in our DFT code, at 0 K, with a smooth cutoff centred on 540 eV and no spin–orbit coupling. The slab has 164 atoms and 84 Å², with vacuum beyond it and a dipole correction. Its crystals share one plane lattice, at which each bulk was relaxed along the normal. Each lead's outer planes keep that bulk's spacing, and the upper ones move as one block. The rest was relaxed with 10 k-points in the plane and 0.2 eV of Gaussian smearing, with spin. The samples were first relaxed without spin.", "search": "The film's atoms were placed at random and heated to 2750 K between frozen leads, at a chosen density, on the learned potential PET-MAD-XS. It was cooled at once or within up to 7 ps (with every mass set to 40 u), and then briefly warmed to 700 K with the leads and its thickness free. Of 45 such quenches, PET-MAD picked the lowest that kept both leads whole and were nowhere much ordered, or else the least ordered. r²SCAN relaxed 3, which can order one further, and its lowest is given. So they're small samples of a very fast quench, chosen against order, and neither the film's lowest form nor a deposited film.", "resistance": "Landauer transmission at zero bias between two semi-infinite perfect crystals, from plane-wave PAW DFT in our DFT code, in r²SCAN, PBEsol and LDA, all on one structure. The junction's potential comes from a slab of 284 atoms, with about 15 Å or more of each crystal, k-points that span 38 Å or more, a Gaussian smearing of 0.1 eV and no search for lower electronic states. Each crystal's potential comes from a bulk run of its own. The plane waves fade out smoothly around 540 eV in r²SCAN, 510 eV in PBEsol and 540 eV in LDA. The conductance per area, G, is averaged over the electrons' energies at 300 K, with the atoms at rest, and is summed over 62 inequivalent k-points in r²SCAN, on a fixed mesh of 12×10. With G₁ and G₂ the perfect crystals' ballistic conductances, the specific resistance is 1/G − (1/G₁ + 1/G₂)/2, a formula that takes the arriving electrons' directions to be randomised. G is both spins' sum, as if they mixed freely in the crystals. 1 fΩ m² is 10⁻¹⁵ Ω m².", "adhesion": "The stack is parted at the weakest rigid cut that was found, which may run through the film, along one of its faces or just inside a lead. The rigid work of separation leaves each half's atoms as they were. The potentials ranked 78 partings, and r²SCAN their best 3. The relaxed work is the same cut's, and is lowered by any energy that the quenched film frees by rearranging, so that cut or another may relax to much less. The whole film is also parted rigidly from each lead, which strips off any of its light atoms that have bonded to that lead, and can leave one with no neighbour. Each half keeps the stack's plane lattice, and for the relaxed work was shaken and relaxed by r²SCAN, with no search for reconstructions. The energies are single points with 22 k-points and 0.15 eV of smearing, extrapolated to none, each with a search for lower electronic states, which tries other magnetic orders in r²SCAN only. PBEsol and RPBE use r²SCAN's structures, scaled evenly to their own mean volume of the two leads."}, "checks_and_errors": {"resistance": "This method missed its lab check. On sharp joins of 27 pairs of elemental metals, the main method differed from the resistances measured in cold, mostly sputtered multilayers by a factor of 1.8 on average, with 16 too high, and several off by over threefold. A magnet counted by a quarter of the sum of its two spins' resistances. Without the 4 pairs that mix most in those samples the mean factor was 1.6. Where two pairs' measurements differ by over 75%, it ordered them rightly 83% of the time. Through a layer of h-BN it was many orders of magnitude under the one measurement, whose transferred sheet may not have been in clean contact. We found no usable measurement for a conducting liner, a residue or a compound's join. As a second code, SIESTA with TBtrans repeated 88 of our smaller junctions in PBEsol, on the same structures and by the same formula. Of those, 53 had a liner or residue, and 81 were drawn at random. It gave no result on 2 more. It hadn't finished 2 more. Our DFT code's whole resistance differed from SIESTA's by a median 1.9%, and by at most 17%.", "adhesion": "Works of adhesion missed our lab check, on 12 similar pairs, nearly all with Cu. Clean cells at 0 K differed from the measurements, most of which were made hot, by 99% of their size on average (10 too high).", "our_tests_of_these_stacks": "In 12 stacks without a quenched film, longer leads with refined k-points moved the resistance by under 4%, but by 9% through graphene, and in eight denser k-points moved the work by under 1%. The other samples show how much the arrangement matters. No wider repeat or slower quench was tried.", "limits": "Each sample is one small periodic patch, whose atoms are at rest. Semilocal functionals can make an oxide or a nitride conduct too well."}, "layers_in_r²SCAN": {"lower Mo": {"crystal": "bcc", "surface_cells": 12, "principal_strains_in_the_plane_percent": [0.0, 0.0], "strain_along_the_normal_percent": 0.0}, "MoO3": {"atoms": {"Mo": 11, "O": 33}, "atoms_per_nm2": 52.2, "range_of_their_heights_A": 5.62}, "upper Mo": {"crystal": "bcc", "surface_cells": 12, "principal_strains_in_the_plane_percent": [0.0, 0.0], "strain_along_the_normal_percent": 0.0, "least_angle_between_its_closest_rows_and_those_of_the_crystal_below_deg": 0}}, "resistance": {"by_method": {"r²SCAN": {"specific_resistance_fOhm_m2": 8.19, "conductance_per_fOhm_m2": 0.1104, "perfect_crystal's_ballistic_conductance_per_fOhm_m2": 1.16, "percent_of_channels_reflected": 90.5, "specific_resistance_by_spin_fOhm_m2": {"up": 13.6, "down": 20.3}, "change_in_the_resistance_on_every_other_k_point_percent": -0.6}, "PBEsol": {"specific_resistance_fOhm_m2": 5.95, "conductance_per_fOhm_m2": 0.1473, "perfect_crystal's_ballistic_conductance_per_fOhm_m2": 1.2, "percent_of_channels_reflected": 87.7, "specific_resistance_by_spin_fOhm_m2": {"up": 11.3, "down": 12.6}, "change_in_the_resistance_on_every_other_k_point_percent": 0.5}, "LDA": {"specific_resistance_fOhm_m2": 4.38, "conductance_per_fOhm_m2": 0.1919, "perfect_crystal's_ballistic_conductance_per_fOhm_m2": 1.21, "percent_of_channels_reflected": 84.1, "specific_resistance_by_spin_fOhm_m2": {"up": 8.91, "down": 8.64}, "change_in_the_resistance_on_every_other_k_point_percent": 0.4}}, "range_across_methods_as_percent_of_their_mean": 61.7, "what_it_adds_to_a_via_of_10_by_10_nm_in_r²SCAN_ohm": 81.9, "spin": "r²SCAN's resistance is with spin, and with moments of up to 1.3 μB at or near the film. Without spin the same structure has 5.03 fΩ m² (39% less). PBEsol and LDA kept moments too, so the value without spin needn't be the truer one.", "r²SCAN_without_spin": {"specific_resistance_fOhm_m2": 5.03, "conductance_per_fOhm_m2": 0.1698, "perfect_crystal's_ballistic_conductance_per_fOhm_m2": 1.16, "percent_of_channels_reflected": 85.3, "change_in_the_resistance_on_every_other_k_point_percent": 0.6}}, "adhesion": {"the weakest cut": {"rigid_work_of_separation_J_m2": {"r²SCAN": 2.8, "PBEsol": 2.77, "RPBE": 1.87}, "relaxed_work_of_separation_J_m2": {"r²SCAN": 1.12, "PBEsol": 0.94, "RPBE": 0.24}, "where": "The cut leaves 7 O of the film below it and 26 O + 11 Mo above.", "work_functions_of_the_relaxed_faces_in_r²SCAN_eV": {"lower half": 5.18, "upper half": 5.2}}, "lower Mo | MoO3": {"rigid_work_of_parting_the_whole_film_from_that_lead_J_m2": {"r²SCAN": 7.81, "PBEsol": 7.58, "RPBE": 6.27}}, "MoO3 | upper Mo": {"rigid_work_of_parting_the_whole_film_from_that_lead_J_m2": {"r²SCAN": 9.38, "PBEsol": 9.37, "RPBE": 7.85}}}, "other_samples": [{"r²SCAN_energy_over_the_given_form_J_m2": 0.131, "r²SCAN_specific_resistance_fOhm_m2": 17.2, "r²SCAN_rigid_work_of_separation_J_m2": 2.62, "r²SCAN_relaxed_work_of_separation_J_m2": 1.39, "notes": ["The cut leaves 6 O of the film below it and 27 O + 11 Mo above.", "As the halves relaxed, 5 of the film's 44 atoms moved by over 0.5 Å, and the furthest went 1.3 Å."]}, {"r²SCAN_energy_over_the_given_form_J_m2": 0.222, "r²SCAN_specific_resistance_fOhm_m2": 16.3, "r²SCAN_rigid_work_of_separation_J_m2": 2.14, "r²SCAN_relaxed_work_of_separation_J_m2": 1.27, "notes": ["The cut leaves 24 O + 10 Mo of the film below it and 9 O + 1 Mo above.", "As the halves relaxed, 9 of the film's 44 atoms moved by over 0.5 Å, and the furthest went 0.8 Å."]}], "bonds_and_charges_in_r²SCAN": {"MoO3": {"its_atoms": {"O": {"atoms": 33, "mean_bader_charge_e": -1.15, "mean_hirshfeld_moment_muB": 0.01}, "Mo": {"atoms": 11, "mean_bader_charge_e": 1.99, "mean_hirshfeld_moment_muB": 0.28}}, "their_neighbours": {"O-O": {"shortest_A": 2.42}, "O-Mo": {"shortest_A": 1.82, "within_2.53_A": {"for_each_atom": 3.5, "mean_A": 2.09}}, "Mo-O": {"shortest_A": 1.82, "within_2.53_A": {"for_each_atom": 5.5, "mean_A": 2.06}}, "Mo-Mo": {"shortest_A": 2.31, "within_3.48_A": {"for_each_atom": 3.3, "mean_A": 2.97}}}, "the_leads'_atoms_that_it_touches_beyond_that_range": {"Mo": {"atoms": 24, "mean_bader_charge_e": 0.63, "mean_hirshfeld_moment_muB": 0.0}}}, "the leads' deeper relaxed planes": {"lower Mo": {"Mo": {"atoms": 24, "mean_bader_charge_e": 0.03, "mean_hirshfeld_moment_muB": 0.0}}, "upper Mo": {"Mo": {"atoms": 24, "mean_bader_charge_e": 0.03, "mean_hirshfeld_moment_muB": 0.0}}}, "net_bader_charge_e_per_nm2": {"lower Mo": 9.1, "MoO3": -18.9, "upper Mo": 9.8}}, "notes": ["With only 11 heavy atoms, the film is too small to be called ordered or disordered.", "Of its 33 O atoms, the lower lead bonds to 11 and the upper to 10. So its formula is only what was put in, and its own metal has less O to itself than in bulk MoO3.", "As the halves relaxed, 10 of the film's 44 atoms moved by over 0.5 Å, and the furthest went 1.8 Å.", "In PBEsol and LDA: some or all of the moments that the run started with faded.", "The largest moment between the leads is 1.3 μB in r²SCAN, 0.8 μB in PBEsol and 0.4 μB in LDA.", "r²SCAN found moments of up to 1.3 μB in the stack, 1.2 μB in the upper half and 1.8 μB in the rigid upper half, counting the slab's far faces.", "PBEsol found moments of up to 0.7 μB in the stack, 0.6 μB in the upper half and 1.4 μB in the rigid upper half, counting the slab's far faces.", "RPBE found moments of up to 1.1 μB in the stack, 0.9 μB in the upper half and 1.6 μB in the rigid upper half, counting the slab's far faces."], "structure": {"about": "The relaxed slab. Its first 24 atoms and its next 24 are perfect crystal, which the lower and the upper lead continue.", "cell_A": [[8.9118, 0.0, 0.0], [-4.4559, 9.4524, 0.0], [0.0, 0.0, 39.0]], "atoms_A": [["Mo", 4.456, 3.151, 8.728], ["Mo", 6.684, 1.575, 8.728], ["Mo", 0.0, 0.0, 8.728], ["Mo", -2.228, 7.877, 8.728], ["Mo", 0.0, 6.302, 8.728], ["Mo", 2.228, 4.726, 8.728], ["Mo", 2.228, 1.575, 8.728], ["Mo", 4.456, 0.0, 8.728], ["Mo", 2.228, 7.877, 8.728], ["Mo", 4.456, 6.302, 8.728], ["Mo", -2.228, 4.726, 8.728], ["Mo", 0.0, 3.151, 8.728], ["Mo", 4.456, 1.575, 6.5], ["Mo", 6.684, 0.0, 6.5], ["Mo", 4.456, 7.877, 6.5], ["Mo", -2.228, 6.302, 6.5], ["Mo", 0.0, 4.726, 6.5], ["Mo", 2.228, 3.151, 6.5], ["Mo", 2.228, 0.0, 6.5], ["Mo", 0.0, 7.877, 6.5], ["Mo", 2.228, 6.302, 6.5], ["Mo", 4.456, 4.726, 6.5], ["Mo", 6.684, 3.151, 6.5], ["Mo", 0.0, 1.575, 6.5], ["Mo", 7.459, 0.974, 30.086], ["Mo", 5.231, 2.549, 30.086], ["Mo", 3.003, 4.124, 30.086], ["Mo", 0.775, 5.7, 30.086], ["Mo", -1.453, 7.275, 30.086], ["Mo", -3.681, 8.851, 30.086], ["Mo", 0.775, 2.549, 30.086], ["Mo", -1.453, 4.124, 30.086], ["Mo", 5.231, 5.7, 30.086], ["Mo", 3.003, 7.275, 30.086], ["Mo", 0.775, 8.851, 30.086], ["Mo", 3.003, 0.974, 30.086], ["Mo", 3.003, 8.851, 32.314], ["Mo", 5.231, 0.974, 32.314], ["Mo", 3.003, 2.549, 32.314], ["Mo", 0.775, 4.124, 32.314], ["Mo", -1.453, 5.7, 32.314], ["Mo", 5.231, 7.275, 32.314], ["Mo", 0.775, 0.974, 32.314], ["Mo", 7.459, 2.549, 32.314], ["Mo", 5.231, 4.124, 32.314], ["Mo", 3.003, 5.7, 32.314], ["Mo", 0.775, 7.275, 32.314], ["Mo", -1.453, 8.851, 32.314], ["Mo", 4.432, 7.857, 15.196], ["Mo", -2.294, 6.308, 15.343], ["Mo", -0.182, 4.718, 15.616], ["Mo", 2.16, 3.128, 15.596], ["Mo", 4.305, 1.338, 15.562], ["Mo", 2.291, 9.353, 15.431], ["Mo", 2.28, 6.309, 15.269], ["Mo", 4.598, 4.771, 15.546], ["Mo", 6.696, 3.135, 15.354], ["Mo", 0.086, 1.628, 15.317], ["Mo", 2.133, 0.024, 15.484], ["Mo", 0.093, 7.926, 15.279], ["Mo", 4.458, 6.298, 13.138], ["Mo", -2.23, 4.712, 13.175], ["Mo", 0.033, 3.149, 13.219], ["Mo", 2.258, 1.584, 13.196], ["Mo", 4.445, 0.012, 13.197], ["Mo", 2.21, 7.894, 13.11], ["Mo", 2.23, 4.718, 13.248], ["Mo", 4.438, 3.149, 13.282], ["Mo", 6.638, 1.589, 13.232], ["Mo", 0.011, 0.021, 13.179], ["Mo", -2.207, 7.857, 13.173], ["Mo", 0.005, 6.266, 13.16], ["Mo", 4.442, 4.708, 10.956], ["Mo", 6.676, 3.152, 10.978], ["Mo", -0.008, 1.589, 10.957], ["Mo", 2.225, 0.005, 10.953], ["Mo", -0.014, 7.876, 10.938], ["Mo", 2.232, 6.293, 10.937], ["Mo", 2.234, 3.146, 10.971], ["Mo", 4.461, 1.574, 10.966], ["Mo", 6.683, 0.003, 10.951], ["Mo", 4.466, 7.876, 10.944], ["Mo", -2.222, 6.29, 10.938], ["Mo", 0.016, 4.727, 10.961], ["Mo", -1.625, 5.628, 23.232], ["Mo", 5.139, 7.146, 23.36], ["Mo", 2.892, 8.899, 23.386], ["Mo", 5.09, 0.982, 23.366], ["Mo", 2.919, 2.549, 23.53], ["Mo", 0.688, 4.182, 23.271], ["Mo", 0.672, 7.345, 23.36], ["Mo", -1.524, 8.834, 23.487], ["Mo", 0.744, 0.961, 23.366], ["Mo", 7.406, 2.59, 23.263], ["Mo", 5.145, 4.012, 23.601], ["Mo", 2.95, 5.789, 23.39], ["Mo", -1.45, 4.132, 25.587], ["Mo", 5.21, 5.73, 25.663], ["Mo", 2.98, 7.274, 25.622], ["Mo", 0.767, 8.855, 25.632], ["Mo", 2.985, 0.977, 25.641], ["Mo", 0.725, 2.547, 25.614], ["Mo", 0.729, 5.701, 25.583], ["Mo", -1.481, 7.287, 25.581], ["Mo", -3.718, 8.863, 25.6], ["Mo", 7.434, 0.98, 25.591], ["Mo", 5.233, 2.522, 25.699], ["Mo", 2.948, 4.116, 25.64], ["Mo", 7.467, 2.547, 27.864], ["Mo", 5.234, 4.123, 27.867], ["Mo", 2.993, 5.707, 27.876], ["Mo", 0.767, 7.277, 27.851], ["Mo", -1.453, 8.852, 27.863], ["Mo", 0.773, 0.972, 27.853], ["Mo", 0.765, 4.127, 27.854], ["Mo", -1.45, 5.694, 27.863], ["Mo", 5.238, 7.269, 27.849], ["Mo", 3.009, 8.853, 27.854], ["Mo", 5.233, 0.975, 27.871], ["Mo", 3.0, 2.553, 27.868], ["O", -0.974, 9.169, 19.864], ["O", 5.908, 3.948, 19.629], ["O", 1.33, 1.219, 19.5], ["O", -1.314, 6.145, 19.41], ["Mo", 3.586, 7.162, 18.529], ["O", 3.536, 5.525, 20.076], ["O", 0.949, 4.2, 19.651], ["O", 2.915, 9.056, 19.092], ["O", -3.01, 8.818, 22.101], ["O", 2.896, 0.407, 17.297], ["O", -0.721, 6.558, 16.624], ["Mo", -0.238, 0.505, 20.095], ["O", 1.554, 4.95, 16.636], ["O", -0.984, 4.026, 17.515], ["Mo", 2.266, 4.205, 21.222], ["Mo", 4.702, 4.282, 21.139], ["O", 1.691, 6.874, 18.888], ["O", -0.886, 7.326, 22.103], ["O", 2.676, 3.006, 17.675], ["O", -0.884, 4.15, 21.86], ["Mo", -1.178, 7.831, 18.23], ["O", 5.073, 1.352, 18.846], ["O", 3.484, 2.847, 20.322], ["O", -2.979, 7.807, 16.588], ["O", 4.066, 5.48, 17.447], ["Mo", 6.513, 2.674, 18.185], ["Mo", 0.822, 8.787, 18.872], ["O", 7.399, 1.532, 16.626], ["O", 1.448, 2.541, 22.111], ["O", 0.819, 9.208, 16.817], ["O", 5.145, 3.038, 16.666], ["O", 7.786, 2.152, 19.618], ["O", 8.131, 0.883, 21.967], ["Mo", -2.169, 7.564, 20.533], ["O", 5.036, 8.001, 19.605], ["O", 1.338, 5.822, 22.099], ["O", 3.537, 7.36, 22.204], ["Mo", -1.005, 4.234, 19.584], ["O", 1.291, 8.908, 22.147], ["Mo", 3.094, 1.582, 18.917], ["O", 3.121, 7.857, 16.746], ["O", 5.878, 6.024, 21.634], ["O", 5.693, 2.615, 22.138], ["Mo", 2.378, 4.971, 18.456]]}, "run_times": ["r²SCAN relaxation of a bulk crystal, in our DFT code (1 atoms): 4 s on 8 vCPUs (AMD EPYC).", "r²SCAN relaxation of the bulk crystals on their common plane lattice, in our DFT code (1 atoms): 13 s on 8 vCPUs (AMD EPYC).", "melting and quenching of the film with the learned potentials PET-MAD-XS and PET-MAD (164 atoms): 843 s on 16 vCPUs (Intel Xeon).", "r²SCAN relaxation of the stack, in our DFT code, 6 runs (164 atoms): 67 to 220 s each on one H200.", "r²SCAN single point, in our DFT code, 33 runs (60 to 164 atoms): 40 to 435 s each on one H200.", "search for the weakest rigid cut with the learned potentials PET-MAD-XS and PET-MAD, 3 runs (164 atoms): 93 to 134 s each on 16 vCPUs (AMD EPYC, Intel Xeon).", "r²SCAN relaxation of one of the parted halves, in our DFT code, 8 runs (66 to 98 atoms): 16 to 66 s each on one H200.", "PBEsol relaxation of a bulk crystal, in our DFT code (1 atoms): 7 s on 8 vCPUs (AMD EPYC).", "PBEsol single point, in our DFT code, 9 runs (60 to 164 atoms): 21 to 50 s each on one H200.", "RPBE relaxation of a bulk crystal, in our DFT code (1 atoms): 6 s on 8 vCPUs (AMD EPYC).", "RPBE single point, in our DFT code, 9 runs (60 to 164 atoms): 26 to 50 s each on one H200.", "r²SCAN transmission in our DFT code, 3 runs (284 atoms): 366 to 377 s each on one H200.", "PBEsol transmission in our DFT code (284 atoms): 320 s on one H200.", "LDA transmission in our DFT code (284 atoms): 344 s on one H200.", "r²SCAN transmission in our DFT code (284 atoms): 188 s on one H100.", "r²SCAN single point, in our DFT code, in which at least one calculation stopped for want of memory, 2 runs: 663 to 679 s each on 16 vCPUs (AMD EPYC, Intel Xeon).", "r²SCAN relaxation of one of the parted halves, in our DFT code (94 atoms): 34 s on one H100."]}